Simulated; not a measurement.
{"formula": "CuGaSeS", "space_group": "Cc", "property": "Seebeck coefficient against doping and temperature", "of": {"carriers": "holes"}, "method": {"name": "Boltzmann equation at a constant relaxation time, on HSE06's bands with spin–orbit coupling, as our own script fitted them to its levels and r²SCAN's", "program": "The DFT code and BoltzTraP2 26.3.1", "known_error": "In our tests on 16 doped crystals with gaps under 1 eV in r²SCAN, it missed 66 measured coefficients by 20 μV/K in the median, and nine in ten by under 70."}, "notes": ["BoltzTraP2 interpolated the bands from 452 k-points that symmetry leaves distinct, and misses further points near the edges by about 2 meV.", "Each mass is that of one parabolic band with as many holes and the same conductivity or Seebeck coefficient.", "The values without an axis are for grains of all orientations side by side. In so low a symmetry the axes are the conductivity's principal ones, which are found anew at each doping and temperature.", "While one sign of carrier conducts, the coefficient depends on how the relaxation time changes with energy, and not on its length. The second set of values has scattering in proportion to the density of states, which in doped crystals missed measurements by more, nearly always falling short, and sometimes had the wrong sign.", "Doping only moves the Fermi level in the static crystal's bands, which is crude at 10²¹ per cm³. Phonon drag and polarons are left out, and whether the crystal can be so doped or so heated isn't calculated.", "The remaining notes are on the crystal's structure and ground state.", "r²SCAN puts Cu's and Ag's filled d levels too high, so such a compound's gap is typically 0.6 to 1.1 eV too narrow, and can close."], "caution": "Some of these results are doubtful; see the notes after them.", "values": {"net_doping_per_cm3": [1e+18, 1e+19, 1e+20, 1e+21], "seebeck_coefficient_microvolt_per_K": {"300 K": [459, 272, 136, 64], "600 K": [616, 421, 244, 116], "900 K": [704, 507, 317, 156]}, "seebeck_coefficient_with_scattering_by_density_of_states_microvolt_per_K": {"300 K": [356, 172, 52, 25], "600 K": [488, 293, 126, 46], "900 K": [573, 376, 193, 70]}, "seebeck_coefficient_by_axis_microvolt_per_K": {"best conducting": {"300 K": [444, 256, 117, 56], "600 K": [589, 394, 219, 105], "900 K": [679, 482, 294, 145]}, "second": {"300 K": [481, 293, 150, 65], "600 K": [634, 438, 256, 117], "900 K": [714, 516, 324, 156]}, "third": {"300 K": [480, 296, 165, 72], "600 K": [656, 461, 279, 128], "900 K": [736, 538, 344, 168]}}, "conductivity_over_relaxation_time_1e18_per_ohm_m_s": {"300 K": [0.046, 0.45, 3.9, 32], "600 K": [0.038, 0.38, 3.6, 31], "900 K": [0.033, 0.33, 3.3, 29]}, "conductivity_over_relaxation_time_by_axis_1e18_per_ohm_m_s": {"best conducting": {"300 K": [0.083, 0.78, 6.0, 37], "600 K": [0.056, 0.55, 5.0, 35], "900 K": [0.044, 0.43, 4.1, 33]}, "second": {"300 K": [0.034, 0.34, 3.3, 32], "600 K": [0.033, 0.33, 3.3, 30], "900 K": [0.031, 0.31, 3.1, 28]}, "third": {"300 K": [0.023, 0.22, 2.2, 28], "600 K": [0.024, 0.24, 2.5, 28], "900 K": [0.026, 0.26, 2.6, 26]}}, "undoped_seebeck_coefficient_microvolt_per_K": {"900 K": -610}, "undoped_seebeck_coefficient_with_scattering_by_density_of_states_microvolt_per_K": {"900 K": -959}, "undoped_seebeck_coefficient_by_axis_microvolt_per_K": {"best conducting": {"900 K": -502}, "second": {"900 K": -706}, "third": {"900 K": -630}}, "undoped_conductivity_over_relaxation_time_1e18_per_ohm_m_s": {"900 K": 0.0001}, "undoped_conductivity_over_relaxation_time_by_axis_1e18_per_ohm_m_s": {"best conducting": {"900 K": 0.00011}, "second": {"900 K": 9.9e-05}, "third": {"900 K": 9.8e-05}}, "undoped_carriers_of_each_sign_per_cm3": {"900 K": 570000000000000.0}, "fermi_level_below_the_valence_band_top_eV": {"300 K": [-0.07, 0.0, 0.09, 0.26], "600 K": [-0.21, -0.09, 0.04, 0.24], "900 K": [-0.39, -0.21, -0.03, 0.21]}, "conductivity_mass_in_electron_masses": {"300 K": [0.61, 0.63, 0.73, 0.87], "600 K": [0.75, 0.75, 0.79, 0.9], "900 K": [0.84, 0.85, 0.86, 0.96]}, "seebeck_mass_in_electron_masses": {"300 K": [0.77, 0.81, 1.1, 2.2], "600 K": [1.3, 1.3, 1.5, 2.2], "900 K": [1.7, 1.7, 1.8, 2.1]}, "highest_power_factor_over_relaxation_time_1e10_W_per_m_K2_s": {"300 K": 13, "600 K": 42, "900 K": 71}, "doping_at_that_power_factor_per_cm3": {"300 K": 1e+21, "600 K": 1e+21, "900 K": 1e+21}, "seebeck_coefficient_at_that_power_factor_microvolt_per_K": {"300 K": 64, "600 K": 116, "900 K": 156}, "with_a_coefficient_of_at_least_100_microvolt_per_K": {"highest_power_factor_over_relaxation_time_1e10_W_per_m_K2_s": {"300 K": 9.7}, "doping_at_that_power_factor_per_cm3": {"300 K": 3e+20}, "seebeck_coefficient_at_that_power_factor_microvolt_per_K": {"300 K": 100}}, "gap_of_these_bands_eV": 1.72}, "structure": {"cell": {"a": 7.725, "b": 7.727, "c": 6.614, "beta": 125.33}, "sites": [["Cu", "4a", 0, 0.1403, 0], ["Ga", "4a", 0.0201, 0.3806, 0.5007], ["Se", "4a", 0.1366, 0.1216, 0.7502], ["S", "4a", 0.139, 0.3764, 0.2509]], "relaxed_in": "r²SCAN", "starting_structure": "a calculated one from the Open Quantum Materials Database"}, "ground_state": {"method": "r²SCAN", "program": "dft", "energy_above_hull_meV_per_atom": 5, "magnetic_order": "none"}, "notes_on_the_results": {"notes": ["The bands are r²SCAN's, corrected by a fit to HSE06's own levels at 41 k-points. Near the edges the fit misses a point that is left out of it by about 4 meV, on average.", "The bands have a gap of 1.72 eV, against a gap of 0.90 eV in r²SCAN with spin–orbit coupling.", "Within 0.3 eV of their top, the valence bands have maxima at Γ (one valley), at Γ (one valley, 0.12 eV lower) and at Γ (one valley, in one spin–orbit branch, 0.20 eV lower). Where the coupling parts the spins, a valley that is named for a point may lie beside it.", "The undoped values hang on the gap, and the coefficient above all on the assumption that electrons and holes have the same relaxation time. At 900 K they hold only for a perfect crystal, since a real one's defects can outnumber so few carriers. At 900 K the coefficient can be tens of μV/K off, since the sums count no state over 18 kT from the Fermi level. At 300 and 600 K the gap is too wide for the sums to give them.", "The highest power factor is sought among the dopings of 10¹⁷ to 10²¹ per cm³ that give the coefficient the carriers' own sign, and leave the Fermi level within 0.5 eV of the gap. At 300, 600 and 900 K it is still rising at one of those limits. At 300 K its coefficient is under 100 μV/K in size, so the carriers' own conduction of heat would leave a poor thermoelectric."]}, "run_times": {"this_property": ["r²SCAN+SOC single point with band energies, 8 runs (8 atoms, 128 k-points): from 20 s (bands at 10 k-points) to 39 s (bands at 29 k-points) on 16 vCPUs (AMD EPYC), summing to 4.1 min.", "Gaussian-process model of a hybrid's correction to the bands, 3 runs: 2 s each on 4 vCPUs (AMD EPYC), summing to 6 s.", "HSE06+SOC single point with band energies, 2 runs (8 atoms, 3×3×3 k-mesh, light settings): 88 s (bands at 13 k-points) and 2.2 min (bands at 18 k-points) on 16 vCPUs (AMD EPYC).", "BoltzTraP2, band interpolation and Boltzmann transport (8 atoms, 12 bands, 452 irreducible k-points): 33 s on 4 vCPUs (AMD EPYC).", "BoltzTraP2, band interpolation and search for valleys (8 atoms, 12 bands, 452 irreducible k-points): 27 s on 4 vCPUs (AMD EPYC).", "Together these used 2.1 vCPU-hours."]}}